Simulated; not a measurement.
{"reaction": "Rh(iPr-amd)3 + NH3 → Rh(NH2)(iPr-amd)2 + HiPr-amd", "what": "Exchange of iPr-amd in tris(N,N'-diisopropylacetamidinato)rhodium with NH3, in the gas", "ligands": {"iPr-amd": "N,N'-diisopropylacetamidinato", "NH2": "amido"}, "about": "Each species is calculated as one uncharged molecule in vacuum, in its lowest form found, whatever its form in a real solid, liquid or vapour. Molecules are chosen to fill series, and some have never been made.", "series": ["Exchange of X in RhX3 with NH3, in the gas"], "method": {"program": "The DFT code, in Gaussian basis sets, with all electrons and scalar relativity (X2C).", "structures": "Shapes, conformers and spins were searched with the learned potential OrbMol-v2. The lowest few of each spin were then relaxed in PBE0-D3(BJ), which also gave the harmonic vibrations. That used x2c-TZVPPall on C and H, and the energies' basis on other atoms.", "energies": "Single points on those structures, each with a search for lower electronic states, in x2c-TZVPPall (quadruple zeta from K on) with added diffuse functions, and with no counterpoise correction. Open shells are unrestricted, and so is a singlet where that lowers it. Each species has the spin that is lowest in ωB97M-V, which is the main method. ωB97M(2) is a double hybrid. Its second-order term can fail badly for a partly filled d shell, above all in the first row.", "thermal_terms": "An ideal gas at 1 bar, of rigid rotors with PBE0-D3(BJ)'s unscaled harmonic vibrations. The entropy of modes under about 100 cm⁻¹ is damped by Grimme's formula. Only one conformer counts, so entropies and free energies of floppy molecules are rough. All the methods share these terms, and the spin–orbit shift.", "charges_and_bond_orders": "Intrinsic charges and spin populations come from the DFT code's own form of intrinsic atomic orbitals, and bond orders are Wiberg–Mayer indices in similar orbitals.", "spin_orbit_coupling": "Its shift is that of self-consistent two-component PBE0, in a triple-zeta basis with spin–orbit core potentials on heavy atoms. A light degenerate radical has its first-order lowering instead, and a free F, Cl or Br atom has its hydride's shift plus that lowering (an atom's from the DFT code's built-in PBE atom)."}, "check_against_measurements": "This reaction counts as unchecked, as the check had too few cases like it. On 30 measured exchange enthalpies (nearly all the mean, per ligand, of replacing all of a centre's halides, methyls or hydrides with HF or water), ωB97M-V is off by a mean of 5 kJ/mol (11%), and passes the marks that were set beforehand.", "check_of_the_search": "Of 139 random reactions that were searched again, with 2.5 times the effort and other random starts, 0 of 263 species and 2 of 32 saddles came out over 4 kJ/mol lower. The largest fall in a barrier was 41 kJ/mol (13%). The reaction enthalpies moved by a mean of 0.1 kJ/mol (0.04%). That leaves out 1 whose repeat hadn't ended.", "products_less_reactants": {"enthalpy_at_298_K_kJ_per_mol": {"ωB97M-V": 148.3, "PBE0-D3(BJ)": 131.2, "r²SCAN-D4": 121.8, "ωB97M(2)": 144.5}, "agreement": "The 4 values agree on its sign. They span 27 kJ/mol, or 18% of ωB97M-V's.", "its_parts_kJ_per_mol": {"ωB97M-V electronic energy": 149.9, "spin–orbit shift": 0.0, "PBE0-D3(BJ) zero-point energy": 0.2, "heating to 298 K": -1.8}, "PBE0-D3(BJ)_entropy_at_298_K_J_per_mol_K": 107, "ωB97M-V_Gibbs_energy_at_1_bar_kJ_per_mol": {"298 K": 116, "500 K": 96, "700 K": 75}, "D3(BJ)_dispersion's_part_of_PBE0's_value_kJ_per_mol": 63.1}, "barrier": {"path": "One step, in the reactant's spin, in which one molecule of the co-reactant binds to the centre, and passes a hydrogen to the leaving ligand's donor atom. No other mechanism was searched, and one may be faster. Any complex of the two reactants isn't calculated here. Where a Lewis acid meets a base such as NH3 or H2O, the barrier from their complex can be higher by 100 kJ/mol or more.", "search": "It's the lowest found in 48 tries with the learned potential OrbMol-v2, refined in PBE0-D3(BJ). Only the potential's own saddle, which lies close by, was followed downhill to both sides.", "check_against_measurements": "This kind of step is unchecked, as the check had no such case. A check on 9 measured activation energies (of β-hydride elimination from alkyls of B, Al and Ga, and of the decay of SiH4, Si2H6 and GeH4) missed its marks, as only 5 gave a saddle in PBE0. With ωB97M-V added for such saddles, 9 of the same cases give one, and ωB97M-V is off by a mean of 10 kJ/mol (6.3%), and most on Si2H6, whose saddle lies under its products. Its changes between like molecules are 83% off, and too few are clear for a verdict.", "notes": ["In enthalpy the saddle lies below the separate products, so parting those takes more than this barrier."], "from_the_separate_reactants_to_the_saddle_without_tunnelling": {"enthalpy_at_298_K_kJ_per_mol": {"ωB97M-V": 9.8, "PBE0-D3(BJ)": 3.3, "r²SCAN-D4": -3.1, "ωB97M(2)": 11.7}, "agreement": "The 4 values leave its sign open, as at least one is within 4 kJ/mol of zero. They span 15 kJ/mol, or 152% of ωB97M-V's.", "its_parts_kJ_per_mol": {"ωB97M-V electronic energy": 13.7, "spin–orbit shift": 0.0, "PBE0-D3(BJ) zero-point energy": 3.8, "heating to 298 K": -7.7}, "PBE0-D3(BJ)_entropy_at_298_K_J_per_mol_K": -169, "ωB97M-V_Gibbs_energy_at_1_bar_kJ_per_mol": {"298 K": 60, "500 K": 93, "700 K": 124}, "D3(BJ)_dispersion's_part_of_PBE0's_value_kJ_per_mol": -12.9}, "saddle_in_PBE0-D3(BJ)": {"imaginary_wavenumber_cm⁻¹": 797, "breaking": [{"bond": "N–H", "length_Å": 1.283, "order": 0.43}, {"bond": "Rh–N", "length_Å": 3.276, "order": 0.0}], "forming": [{"bond": "N–H", "length_Å": 1.235, "order": 0.46}, {"bond": "Rh–N", "length_Å": 2.035, "order": 0.56}], "moving_hydrogen's_intrinsic_charge_e": 0.29, "centre's_intrinsic_charge_e": 0.98, "atoms_Å": "Rh 0.000 0.000 0.000; C -1.907 2.688 1.610; C -2.061 1.306 2.219; C -1.416 1.260 3.601; N -1.528 0.296 1.341; C -1.991 -0.937 1.270; C -3.254 -1.379 1.944; N -1.211 -1.698 0.527; C -1.635 -2.996 0.035; C -0.999 -3.297 -1.310; C -1.350 -4.123 1.024; H -2.365 3.442 2.252; H -2.386 2.737 0.631; H -0.850 2.930 1.497; H -3.137 1.122 2.346; H -1.550 0.280 4.063; H -0.347 1.452 3.513; H -1.853 2.014 4.260; H -3.140 -1.334 3.029; H -3.517 -2.398 1.675; H -4.086 -0.725 1.675; H -2.722 -2.977 -0.132; H -1.283 -2.544 -2.044; H -1.318 -4.278 -1.667; H 0.089 -3.296 -1.238; H -1.802 -3.926 1.998; H -0.277 -4.244 1.176; H -1.750 -5.068 0.648; C 2.554 4.290 1.190; C 2.396 3.284 2.321; C 1.585 3.895 3.460; N 1.774 2.095 1.787; C 1.940 0.870 2.253; C 2.797 0.683 3.488; N 1.376 -0.168 1.654; C 1.668 -1.482 2.236; C 1.915 -2.535 1.173; C 0.613 -1.923 3.244; H 1.580 4.556 0.774; H 3.162 3.877 0.384; H 3.031 5.204 1.551; H 3.405 3.064 2.693; H 1.455 3.191 4.284; H 2.071 4.793 3.850; H 0.591 4.170 3.103; H 2.318 0.027 4.212; H 3.763 0.245 3.230; H 2.986 1.632 3.978; H 2.611 -1.417 2.781; H 2.009 -3.520 1.637; H 1.104 -2.560 0.451; H 2.844 -2.330 0.641; H 0.914 -2.859 3.721; H -0.343 -2.078 2.752; H 0.479 -1.170 4.022; C -2.307 1.992 -2.539; C -2.246 0.476 -2.375; C -3.427 -0.016 -1.556; N -0.998 0.049 -1.799; C 0.067 -0.280 -2.504; C 0.078 -0.385 -3.998; N 1.090 -0.519 -1.707; C 2.443 -0.735 -2.168; C 2.745 -2.215 -2.380; C 3.431 -0.084 -1.213; H -1.464 2.360 -3.127; H -3.232 2.295 -3.036; H -2.277 2.479 -1.562; H -2.330 0.032 -3.376; H -3.391 0.418 -0.556; H -3.408 -1.101 -1.456; H -4.367 0.276 -2.028; H 1.051 -0.691 -4.371; H -0.190 0.566 -4.462; H -0.655 -1.126 -4.324; H 2.570 -0.238 -3.139; H 2.050 -2.649 -3.102; H 3.761 -2.354 -2.756; H 2.644 -2.770 -1.448; H 4.457 -0.302 -1.516; H 3.276 -0.442 -0.196; H 3.304 0.999 -1.195; N 0.623 1.890 -0.424; H 1.225 2.139 0.682; H 1.197 1.873 -1.257; H -0.191 2.450 -0.638"}}, "rates": {"method": "Transition-state theory for this one path, with no tunnelling or recrossing, for a free precursor molecule in 100 Pa of the co-reactant. It's capped where the step or its reverse would outrun the collisions of hard spheres 5 Å across. Where the two bind by over about 90 kJ/mol, most of the precursor can be held as their complex, and reacts more slowly than this. It's the forward rate alone, in the high-pressure limit, so a small molecule at a reactor's pressure can be far slower, and a surface far faster. The rates aren't checked against measurements, and an error of 10 kJ/mol changes one 8-fold at 300 °C. The methods share their entropies, whose error can be tenfold too, and isn't in the spread.", "200 °C": {"log10_of_the_rate_per_s": {"ωB97M-V": -4.3, "PBE0-D3(BJ)": -2.4, "r²SCAN-D4": -1.4, "ωB97M(2)": -3.9}, "spread_across_methods_in_powers_of_ten": 2.9, "in_ωB97M-V": {"set_by": "the products' parting", "ΔH_kJ_per_mol": 148, "log10_of_the_prefactor_of_exp(−ΔH/RT)_per_s": 12.0}}, "300 °C": {"log10_of_the_rate_per_s": {"ωB97M-V": -1.5, "PBE0-D3(BJ)": 0.1, "r²SCAN-D4": 0.9, "ωB97M(2)": -1.2}, "spread_across_methods_in_powers_of_ten": 2.4, "in_ωB97M-V": {"set_by": "the products' parting", "ΔH_kJ_per_mol": 148, "log10_of_the_prefactor_of_exp(−ΔH/RT)_per_s": 12.0}}, "400 °C": {"log10_of_the_rate_per_s": {"ωB97M-V": 0.4, "PBE0-D3(BJ)": 1.3, "r²SCAN-D4": 1.8, "ωB97M(2)": 0.7}, "spread_across_methods_in_powers_of_ten": 1.4, "in_ωB97M-V": {"set_by": "the products' parting", "ΔH_kJ_per_mol": 148, "log10_of_the_prefactor_of_exp(−ΔH/RT)_per_s": 11.9}}}, "species": [{"species": "Rh(iPr-amd)3", "name": "tris(N,N'-diisopropylacetamidinato)rhodium", "formula": "C24H51N6Rh", "spin": "singlet", "spins_tried": ["singlet", "triplet", "quintet"], "starts_relaxed": {"by the learned potential": 66, "by DFT, until clearly higher": 4}, "in_PBE0-D3(BJ)": {"bonds_to_the_centre": [{"ligand": "iPr-amd", "count": 3, "binds": "by 2 of its 2 possible donor atoms", "distances_Å": {"Rh–N": [2.066, 2.078]}, "sum_of_those_bonds'_orders": 0.89, "ligand's_intrinsic_charge_e": -0.33}], "angles_degrees": {"N–Rh–N": [63, 89, 105, 164]}, "centre's_charge_e": {"intrinsic": 0.97, "Bader": 1.21}, "dipole_moment_D": 0.06, "highest_filled_level_eV": -4.9, "orbital_gap_eV": 4.68, "zero_point_energy_kJ_per_mol": 1933.4, "entropy_at_298_K_J_per_mol_K": 939, "strongest_harmonic_infrared_bands_[cm⁻¹,km/mol]": [[1208, 208], [1604, 1103], [3009, 220], [3062, 259], [3120, 234]], "atoms_Å": "Rh 0.000 0.000 0.000; C -2.983 2.204 1.643; C -2.217 1.032 2.247; C -1.131 1.541 3.181; N -1.665 0.173 1.231; C -2.203 -0.945 0.784; C -3.520 -1.517 1.206; N -1.419 -1.497 -0.121; C -1.713 -2.716 -0.829; C -1.386 -2.588 -2.309; C -0.973 -3.908 -0.232; H -3.356 2.871 2.425; H -3.834 1.860 1.054; H -2.327 2.780 0.987; H -2.922 0.452 2.856; H -0.615 0.719 3.674; H -0.395 2.110 2.617; H -1.563 2.191 3.946; H -3.404 -2.551 1.536; H -4.217 -1.513 0.365; H -3.967 -0.946 2.015; H -2.789 -2.916 -0.744; H -1.957 -1.787 -2.775; H -1.606 -3.522 -2.830; H -0.328 -2.361 -2.432; H -1.257 -4.073 0.808; H 0.104 -3.731 -0.263; H -1.185 -4.821 -0.793; C 0.002 -2.136 3.064; C 1.326 -1.526 2.630; C 2.251 -2.612 2.094; N 1.126 -0.473 1.667; C 1.747 0.690 1.684; C 2.759 1.079 2.715; N 1.330 1.442 0.684; C 1.804 2.764 0.363; C 0.891 3.847 0.929; C 1.957 2.941 -1.139; H -0.512 -2.550 2.198; H -0.651 -1.391 3.516; H 0.171 -2.937 3.786; H 1.800 -1.094 3.521; H 3.238 -2.213 1.856; H 2.375 -3.415 2.824; H 1.832 -3.041 1.182; H 3.557 0.338 2.773; H 3.203 2.047 2.500; H 2.288 1.136 3.699; H 2.798 2.901 0.808; H 1.238 4.841 0.639; H -0.124 3.714 0.550; H 0.853 3.803 2.019; H 2.317 3.946 -1.367; H 0.996 2.795 -1.628; H 2.658 2.218 -1.553; C -1.647 2.862 -2.356; C -1.744 1.346 -2.485; C -3.064 0.854 -1.913; N -0.629 0.682 -1.859; C 0.459 0.251 -2.468; C 0.774 0.408 -3.922; N 1.261 -0.337 -1.602; C 2.545 -0.904 -1.925; C 2.471 -2.419 -2.078; C 3.589 -0.536 -0.882; H -0.757 3.246 -2.856; H -2.522 3.348 -2.795; H -1.592 3.144 -1.302; H -1.745 1.102 -3.555; H -3.102 1.058 -0.845; H -3.182 -0.219 -2.055; H -3.899 1.365 -2.396; H 1.010 -0.557 -4.373; H 1.644 1.055 -4.048; H -0.054 0.850 -4.469; H 2.875 -0.488 -2.886; H 1.790 -2.705 -2.882; H 3.455 -2.838 -2.300; H 2.108 -2.869 -1.153; H 4.554 -0.980 -1.137; H 3.280 -0.909 0.093; H 3.712 0.543 -0.804"}}, {"species": "NH3", "name": "ammonia", "formula": "H3N", "smiles": "N", "spin": "singlet"}, {"species": "Rh(NH2)(iPr-amd)2", "name": "amidobis(N,N'-diisopropylacetamidinato)rhodium", "formula": "C16H36N5Rh", "spin": "singlet", "spins_tried": ["singlet", "triplet", "quintet"], "starts_relaxed": {"by the learned potential": 106, "by DFT, until clearly higher": 6}, "in_PBE0-D3(BJ)": {"bonds_to_the_centre": [{"ligand": "NH2", "count": 1, "distances_Å": {"Rh–N": 1.898}, "bond_order": 0.86, "relaxed_force_constant_N_per_m": 282, "ligand's_intrinsic_charge_e": -0.36}, {"ligand": "iPr-amd", "count": 1, "binds": "by 2 of its 2 possible donor atoms", "distances_Å": {"Rh–N": [2.017, 2.069]}, "sum_of_those_bonds'_orders": 0.99, "ligand's_intrinsic_charge_e": -0.24}, {"ligand": "iPr-amd", "count": 1, "binds": "by 2 of its 2 possible donor atoms", "distances_Å": {"Rh–N": [2.059, 2.064]}, "sum_of_those_bonds'_orders": 0.89, "ligand's_intrinsic_charge_e": -0.31}], "angles_degrees": {"N–Rh–N": [63, 82, 94, 98, 106, 108, 130, 147, 167]}, "centre's_charge_e": {"intrinsic": 0.91, "Bader": 1.1}, "dipole_moment_D": 1.91, "highest_filled_level_eV": -4.98, "orbital_gap_eV": 4.12, "zero_point_energy_kJ_per_mol": 1354.8, "entropy_at_298_K_J_per_mol_K": 772, "strongest_harmonic_infrared_bands_[cm⁻¹,km/mol]": [[1461, 125], [1561, 312], [1609, 291], [1617, 160], [3129, 278]], "atoms_Å": "Rh 0.000 0.000 0.000; N -1.834 0.331 -0.358; H -2.169 1.020 -1.015; H -2.591 0.035 0.241; C 2.002 0.199 3.068; C 1.560 1.445 2.324; C 0.293 2.032 2.937; N 1.372 1.152 0.925; C 1.450 2.042 -0.055; C 2.294 3.275 -0.007; N 0.667 1.660 -1.039; C 0.714 2.143 -2.395; C 1.658 1.298 -3.242; C -0.682 2.148 -2.993; H 2.128 0.410 4.131; H 1.250 -0.584 2.952; H 2.945 -0.179 2.673; H 2.358 2.195 2.401; H -0.002 2.947 2.420; H -0.527 1.318 2.845; H 0.441 2.263 3.994; H 2.571 3.604 -1.006; H 1.753 4.092 0.478; H 3.206 3.092 0.561; H 1.082 3.176 -2.394; H 1.677 1.646 -4.277; H 1.328 0.257 -3.234; H 2.675 1.334 -2.848; H -1.084 1.133 -3.012; H -1.353 2.776 -2.404; H -0.663 2.529 -4.015; C -1.842 -1.478 2.878; C -1.213 -2.425 1.869; C -2.269 -3.060 0.969; N -0.219 -1.729 1.096; C 0.930 -2.241 0.687; C 1.405 -3.616 1.042; N 1.561 -1.349 -0.045; C 2.790 -1.443 -0.787; C 4.014 -1.721 0.080; C 2.694 -2.397 -1.974; H -2.621 -1.982 3.453; H -1.092 -1.096 3.571; H -2.289 -0.621 2.370; H -0.724 -3.229 2.435; H -3.028 -3.581 1.557; H -2.757 -2.295 0.362; H -1.812 -3.776 0.283; H 2.248 -3.917 0.430; H 0.605 -4.346 0.910; H 1.714 -3.649 2.090; H 2.932 -0.439 -1.197; H 4.074 -0.993 0.889; H 4.924 -1.644 -0.520; H 3.993 -2.718 0.522; H 2.609 -3.437 -1.651; H 3.581 -2.316 -2.608; H 1.816 -2.161 -2.576"}}, {"species": "HiPr-amd", "name": "N,N'-diisopropylacetamidine", "formula": "C8H18N2", "smiles": "CC(=NC(C)C)NC(C)C", "spin": "singlet"}], "run_times": ["search over shapes, conformers and spins, with the learned potential OrbMol-v2, 4 runs (4 to 82 atoms): 11 to 3,142 s each on 4 vCPUs (AMD EPYC).", "PBE0-D3(BJ) relaxations and vibrations, in the DFT code (82 atoms): 222 s on one H200.", "single points in four functionals, with PBE0's charges and bond orders, in the DFT code, 2 runs (82 to 86 atoms): 140 to 143 s each on one H200.", "PBE0-D3(BJ) relaxations and vibrations, in the DFT code (4 atoms): 7 s on 4 vCPUs (AMD EPYC).", "single points in four functionals, with PBE0's charges and bond orders, in the DFT code (4 atoms): 15 s on 4 vCPUs (AMD EPYC).", "PBE0-D3(BJ) relaxations and vibrations, in the DFT code (58 atoms): 2,770 s on 32 vCPUs (AMD EPYC).", "single points in four functionals, with PBE0's charges and bond orders, in the DFT code (58 atoms): 1,135 s on 32 vCPUs (AMD EPYC).", "PBE0-D3(BJ) relaxations and vibrations, in the DFT code (28 atoms): 95 s on 16 vCPUs (AMD EPYC).", "single points in four functionals, with PBE0's charges and bond orders, in the DFT code (28 atoms): 60 s on 16 vCPUs (AMD EPYC).", "PBE0 single points without and with spin–orbit coupling, in the DFT code, 2 runs (82 to 86 atoms): 108 to 111 s each on 32 vCPUs (AMD EPYC).", "PBE0 single points without and with spin–orbit coupling, in the DFT code (4 atoms): 3 s on 4 vCPUs (AMD EPYC).", "PBE0 single points without and with spin–orbit coupling, in the DFT code (58 atoms): 144 s on 16 vCPUs (AMD EPYC).", "PBE0 single points without and with spin–orbit coupling, in the DFT code (28 atoms): 14 s on 8 vCPUs (AMD EPYC).", "search for the saddle point, with the learned potential OrbMol-v2 (86 atoms): 10,421 s on 4 vCPUs (AMD EPYC).", "PBE0-D3(BJ) saddle search and vibrations, in the DFT code (86 atoms): 118 s on one H200."]}